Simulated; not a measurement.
{"formula": "CsPbI2Br", "space_group": "I4/mcm", "property": "band gap", "method": {"name": "HSE06, without phonons or spin–orbit coupling, but for the values that name the coupling", "program": "dft", "known_error": "In our tests on 56 compounds of Tl, Pb or Bi, HSE06 without spin–orbit coupling missed the measured gap by 0.5 eV on average, and was usually too wide."}, "notes": ["The change that spin–orbit coupling makes to the gap is from HSE06 made self-consistent with it.", "If this is a halide perovskite, its gap with the coupling is far too narrow: in our tests by 0.5 eV with germanium, and in static cubic cells by 1.1 to 2.1 with tin and 1.5 with lead."], "structure": {"cell": {"a": 8.786, "c": 11.901}, "sites": [["Cs", "4b", 0, 0.5, 0.25], ["Pb", "4c", 0, 0, 0], ["I", "8h", 0.2022, 0.7022, 0], ["Br", "4a", 0, 0, 0.25]], "relaxed_in": "r²SCAN+rVV10", "starting_structure": "a calculated one from the Alexandria database"}, "values": {"band_gap_eV": 2.15, "gap_type": "direct", "valence_top_at": "Γ", "conduction_bottom_at": "Γ", "least_direct_gap_eV": 2.15, "band_gap_with_spin_orbit_eV": 0.88, "least_direct_gap_with_spin_orbit_eV": 0.88}, "ground_state": {"method": "r²SCAN+rVV10", "program": "dft", "energy_above_hull_meV_per_atom": 48, "band_gap_eV": 1.92, "band_gap_with_spin_orbit_eV": 0.7, "magnetic_order": "none"}, "run_times": {"this_property": ["HSE06 single point with band energies (10 atoms, 3×3×3 k-mesh, bands at 2 k-points): 34 s on 16 vCPUs (Intel Xeon).", "HSE06 single point (10 atoms, 2×2×2 k-mesh): 11 s on 16 vCPUs (Intel Xeon).", "HSE06+SOC single point (10 atoms, 2×2×2 k-mesh): 57 s on 16 vCPUs (Intel Xeon).", "Together these used 27 vCPU-minutes."]}}